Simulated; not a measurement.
{"formula": "YMgAu", "space_group": "P-62m", "property": "orbital make-up of the electronic states", "method": {"name": "r²SCAN, with Löwdin's projections of the states", "program": "our DFT code", "known_error": "In our tests on 61 crystals, our DFT code and VASP agreed within 0.05 eV on a centre and 1 point on a share nine times in ten, but another choice of orbitals often changes a share by 10 to 60% of itself, and typically moves a centre by 0.1 eV, or by 0.3 for an early metal's d and 0.7 for a metal's p."}, "notes": ["Our DFT code projects the states on free atoms' orbitals, made orthogonal by Löwdin's method, and our own script averages over energy, so counts and shares are approximate.", "A shell's centre is the mean energy of the middle 80% of its filled states, over all its element's atoms, and its marks are the means around their 10% and 90% points. Its count includes its share of the bonds, so a formally empty shell has one too.", "Energies are from the Fermi level, and states are counted down to −12 eV, or −17 for Y 4d. A shell may have gaps between its marks, so its centre is a mean and needn't be a level. Weight in a distant band can pull a mark far out, and the centre too.", "Densities of states are of both spins, and are converged to about 5%, except beside narrow peaks and in dips. Those at the Fermi level are averaged over about 0.1 eV, so beside a steep edge they take in its tail.", "The d shell of Y is wide enough to take in part of the neighbours' states, so its weight in the filled states and at the Fermi level can be too high.", "These states are calculated without spin–orbit coupling, which would split Au 5d."], "caution": "Some of these results are doubtful; see the notes after them.", "structure": {"cell": {"a": 7.573, "c": 4.102}, "sites": [["Y", "3f", 0.4113, 0, 0], ["Mg", "3g", 0.7546, 0, 0.5], ["Au", "1a", 0, 0, 0], ["Au", "2d", "1/3", "2/3", 0.5]], "relaxed_in": "r²SCAN", "starting_structure": "a calculated one from the Materials Project"}, "values": {"filled_shells": {"Y 4d": {"electrons_per_atom": 2.3, "centre_eV": -2.02, "lower_mark_eV": -5.3, "upper_mark_eV": -0.2}, "Au 5d": {"electrons_per_atom": 9.6, "centre_eV": -5.13, "lower_mark_eV": -5.5, "upper_mark_eV": -4.8}}, "states_at_the_fermi_level_per_eV_per_atom": 0.7, "mean_states_per_eV_per_atom_in_ranges_from_the_fermi_level": {"−1.5 to 0 eV": 0.51, "−0.3 to 0 eV": 0.84, "0 to 0.3 eV": 0.78, "0 to 1.5 eV": 0.57}, "shares_at_the_fermi_level_percent": {"Y 4d": 56, "Au 5d": 3, "the rest": 41}, "states_at_the_fermi_level_per_eV_per_atom_of_its_element": {"Y 4d": 1.19, "Au 5d": 0.06}}, "ground_state": {"method": "r²SCAN", "program": "our DFT code", "energy_above_hull_meV_per_atom": 0, "magnetic_order": "none"}, "notes_on_the_results": {"notes": ["Within 1.5 eV of the Fermi level the density of states, per eV and atom and averaged over about 0.1 eV, is highest (0.90) at −0.20 eV. It stays above half of that from −0.62 to +0.97 eV. Within 1.5 eV of the Fermi level it is lowest (0.25) at −1.40 eV.", "The rest of the states lies in shells that aren't named, such as most elements' outer s, or in no orbital, as between the atoms. At the Fermi level it is so large that the named shells are a poor description. Most metals' empty p shells aren't projected on, so their neighbours' counts and shares take in part of that weight."]}, "run_times": {"this_property": ["Our DFT code, r²SCAN single point with density of states (9 atoms, 324 k-points, 1,600-point k-mesh for the density of states): 22 s on 16 vCPUs (AMD EPYC)."]}}